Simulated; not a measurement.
{"formula": "Zn2GaO2N", "space_group": "Cmc2_1", "property": "second-order optical susceptibility", "method": {"name": "r²SCAN perturbation theory to third order, for the electrons at low frequency with the ions held", "program": "The DFT code, with our own scripts for the figures over directions", "known_error": "In our tests on 17 crystals with gaps over 1.5 eV in r²SCAN, a main entry was typically 15% from the one measured with infrared light and at worst 3 times it, in NaNO₂, and small entries were far rougher."}, "notes": ["The response has local fields but no excitons, and keeps r²SCAN's own gap, which is about 1.6 eV on its k-mesh, though a mesh can miss the band edges.", "d is half of χ⁽²⁾, in Voigt's notation with x, y and z along a, b and c. Symmetry, and Kleinman's at low frequency, gives the entries that aren't listed, and all change sign in the inverted crystal.", "A powder's d is Kurtz and Perry's root mean square over orientations, which ignores phase matching. The largest d is a size, without its sign.", "r²SCAN can make the gap of an oxide of Zn far too narrow and the electrons' response too large, as in our tests it made ZnO's d₃₃ three times what Zu et al. (arXiv:2304.14532) measured.", "The remaining notes are on the crystal's structure and ground state.", "The gap of an oxide of Zn, Cd, In or tetravalent Sn in r²SCAN is often half the real one."], "structure": {"cell": {"a": 9.607, "b": 5.59, "c": 5.229}, "sites": [["Zn", "8b", 0.1613, 0.1707, 0], ["Ga", "4a", 0, 0.3443, 0.4941], ["O", "8b", 0.1602, 0.1729, 0.6118], ["N", "4a", 0, 0.3433, 0.1331]], "relaxed_in": "r²SCAN", "starting_structure": "a calculated one from the Alexandria database"}, "values": {"powder_d_pm_per_V": 3.5, "largest_d_with_pump_and_harmonic_polarised_alike_pm_per_V": 6.78, "light_polarised_for_that_d": "along c", "d_pm_per_V": {"d33": 6.79, "d31": -3.19, "d32": -2.93}, "refractive_indices_for_light_polarised": {"along a": 2.15, "along b": 2.164, "along c": 2.191}, "miller_ratio_pm_per_V": 0.069}, "ground_state": {"method": "r²SCAN", "program": "dft", "energy_above_hull_meV_per_atom": 18, "magnetic_order": "none"}, "notes_on_the_results": {"notes": ["Miller's ratio is the powder's d over the cube of the mean linear susceptibility. The run bounds its own numerical error at 0.01 pm/V in an entry of d."]}, "run_times": {"this_property": ["r²SCAN DFPT Raman tensors and χ⁽²⁾ with their ground state (12 atoms, 80 k-points, 8×8×8 k-mesh for the density and further k-points of its own for the field's response): 4.1 min on 16 vCPUs (AMD EPYC)."]}}